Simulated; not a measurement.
{"formula": "La2CoCrO6", "space_group": "P2_1/c", "property": "electric field gradients and quadrupole couplings", "method": {"name": "r²SCAN+U (U = 2.3 eV on Co and 1 eV on Cr)", "program": "dft", "known_error": "In our tests on 74 crystals, none a known magnet or with a U, 83 quadrupole couplings lay typically 10% from the measured ones, but small ones can be far off, and in four salts with nearly degenerate d orbitals Fe's Mössbauer splittings were mostly 1.6 to 3 times too large."}, "notes": ["The gradients are for atoms at rest. Vzz is the tensor's principal value of largest size. A coupling is the size of eQVzz/h, for the isotope's tabulated quadrupole moment Q (Stone, IAEA, INDC(NDS)-0833, 2021). A site's number counts its element's sites in the structure's order.", "The gradients are those of the magnetic state, whose order, uneven filling of the orbitals or slight distortion can give a site a gradient or an asymmetry that the structure's symmetry forbids. Where it makes a site's atoms differ, the largest is given. An NQR line leaves out the hyperfine field of that order, which would split it.", "The remaining notes are on the crystal's structure and ground state.", "In our tests on oxides, the gap in r²SCAN with a U missed measured ones by 0.5 eV on average, and was about as often too wide as too narrow.", "r²SCAN+U can choose the wrong magnetic order, or give one to a crystal that really has none."], "caution": "Some of these results are doubtful; see the notes after them.", "structure": {"cell": {"a": 5.478, "b": 5.437, "c": 9.446, "beta": 125.35}, "sites": [["La", "4e", 0.2453, 0.0202, 0.7495], ["Co", "2a", 0, 0, 0], ["Cr", "2d", 0.5, 0, 0.5], ["O", "4e", 0.1886, 0.228, 0.4656], ["O", "4e", 0.2364, 0.7232, 0.4654], ["O", "4e", 0.3118, 0.0065, 0.2473]], "relaxed_in": "r²SCAN+U (U = 2.3 eV on Co and 1 eV on Cr)", "starting_structure": "a guess, made by putting other elements into another crystal's structure, and relaxing or resizing it with learned potentials"}, "values": {"sites": {"La": {"Vzz_1e21_V_per_m2": -9.85, "asymmetry": 0.28, "isotope": "139La", "quadrupole_coupling_size_MHz": 49.1, "highest_NQR_line_MHz": 10.4}, "Co": {"Vzz_1e21_V_per_m2": -2.04, "asymmetry": 0.16, "Vzz_axis": "at 50° to its shortest bond (to O)", "isotope": "59Co", "quadrupole_coupling_size_MHz": 20.7, "highest_NQR_line_MHz": 4.42}, "Cr": {"Vzz_1e21_V_per_m2": -0.21, "asymmetry": 1.0, "isotope": "53Cr", "quadrupole_coupling_size_MHz": 0.752, "highest_NQR_line_MHz": 0.434}, "O1": {"Vzz_1e21_V_per_m2": 7.22, "asymmetry": 0.03, "isotope": "17O", "quadrupole_coupling_size_MHz": 4.47, "highest_NQR_line_MHz": 1.34}, "O2": {"Vzz_1e21_V_per_m2": 7.28, "asymmetry": 0.05, "isotope": "17O", "quadrupole_coupling_size_MHz": 4.51, "highest_NQR_line_MHz": 1.35}, "O3": {"Vzz_1e21_V_per_m2": 7.23, "asymmetry": 0.02, "isotope": "17O", "quadrupole_coupling_size_MHz": 4.48, "highest_NQR_line_MHz": 1.34}}}, "ground_state": {"method": "r²SCAN+U", "program": "dft", "energy_above_hull_meV_per_atom": 0, "magnetic_order": "ferromagnetic"}, "notes_on_the_results": {"notes": ["By Löwdin's projections, Co's d orbitals hold 7.19 electrons, and dxy + dx²−y² − (dxz + dyz)/2 − dz² is −0.08, with z along the axis of Vzz. These counts move charge from anions to cations, so they compare only between sites with like neighbours, and to about 0.03 electron. A positive imbalance makes Vzz more positive, but uneven p orbitals, which aren't counted, often outweigh it.", "Where the asymmetry is near 1, Vzz's sign and axis say little."]}, "run_times": {"this_property": ["r²SCAN+U single point with electric field gradients (20 atoms, 192 k-points, spin-polarised): 82 s on 16 vCPUs (AMD EPYC).", "r²SCAN+U single point (20 atoms, 192 k-points, spin-polarised): 86 s on 16 vCPUs (AMD EPYC).", "Together these used 45 vCPU-minutes."]}}